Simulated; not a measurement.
{"formula": "Pd2CuAu4", "space_group": "C2/m", "property": "Bader charges", "method": {"name": "r²SCAN, with Bader's analysis of the density", "program": "our DFT code", "known_error": "In our tests on over 100 crystals, our DFT code's and VASP's mean charges of an element differed by 0.01 e in the median, and by about 0.3 e at most, in perchlorates, where our DFT code's match a calculation with all the electrons."}, "notes": ["Sites are numbered by element in the order of the structure's list, and are given only where an element's atoms differ by 0.05 e or more.", "A Bader charge is not an oxidation state: in a salt it's usually smaller, and in an alloy it also counts how the atoms share the space.", "Our own script averages the atoms' charges, and gives any maximum of the density on a bond between two like atoms of a non-metal or metalloid to those atoms.", "Electrons between the atoms, as in an electride, count as an atom's unless the density has a maximum there.", "The values leave out spin–orbit coupling."], "values": {"mean_charges_e": {"Pd": 0.03, "Cu": 0.41, "Au": -0.12}, "charges_of_unlike_sites_e": {"Au1": -0.09, "Au2": -0.15}, "mean_basin_volumes_Å3": {"Pd": 15.2, "Cu": 11.4, "Au": 17.4}}, "structure": {"cell": {"a": 8.838, "b": 4.012, "c": 6.373, "beta": 99.15}, "sites": [["Pd", "4i", 0.4293, 0, 0.2812], ["Cu", "2a", 0, 0, 0], ["Au", "4i", 0.14, 0, 0.4218], ["Au", "4i", 0.2883, 0, 0.863]], "relaxed_in": "r²SCAN", "starting_structure": "a calculated one from the Alexandria database"}, "ground_state": {"method": "r²SCAN", "program": "our DFT code", "energy_above_hull_meV_per_atom": 12, "magnetic_order": "none"}, "run_times": {"this_property": ["Our DFT code, r²SCAN single point with Bader charges (7 atoms, 784 k-points): 36 s on 4 vCPUs (AMD EPYC)."]}}